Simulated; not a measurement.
{"defect": "a vacancy of O", "place": "4.5 Å into the amorphous Al₂O₃ from interface 2, the lower cation-terminated (001) face of InAs under Al₂O₃", "stack": "Al₂O₃ on In-terminated InAs(001)", "series": ["the O vacancy in a stack of Al₂O₃ on In-terminated InAs(001), by its depth at interface 2, the lower cation-terminated (001) face of InAs under Al₂O₃"], "model": "The clean cell has 256 atoms and is 12.2 × 12.2 Å in the plane. It repeats 16 Å of InAs and 13 Å of amorphous Al₂O₃, with no vacuum. The cell is a periodic stack of 16 Å of InAs(001), at its own r²SCAN lattice in the plane, and 13 Å of amorphous Al₂O₃, of about 3.2 g/cm³. The channel's two faces have 34 In–O and 2 In–H bonds. The film has just enough oxygen to close every shell. The learned potentials NEP89 and PET-MAD melted the film and cooled it over about 140 ps, with restraints that kept the faces' chosen bonds, the layers and a small dipole, and kept it from crystallising. It was chosen from several such quenches for a clean gap and a weak field in the channel, in r²SCAN. r²SCAN made and undid 24 defects in it, to let it settle, and relaxed its atoms and its period. A real interface has many local structures, and this is only one model.", "method": "Plane-wave PAW DFT in our DFT code, with waves that fade out about a cutoff of 510 eV and end at 561, the one k-point (¼, ¼, ¼) and 0.01 eV of Gaussian smearing. The meta-GGA r²SCAN and the screened hybrid HSE06 each relaxed all the atoms, at a fixed lattice. The learned potential PET-MAD, which knows no charge, relaxed 56 starts near this site and proposed 14 forms. Rough neutral single points, and then the relaxed states' orbitals, suggested which charges could be stable with the Fermi level between about -1.6 and 2.5 eV on HSE06's scale below. No charge past ±4 was tried, nor past ±2 in a cell that differs from the clean one only by an O atom or an added H. r²SCAN relaxed the likeliest forms, and some that were built by rule, with the charge +2, +1 or 0. In each charge that it held, it also relaxed any new form among the lowest two that another learned potential found from those forms and 32 or more distortions. That search had two rounds, whose starts and forms are counted together, repeats included. The second had more and other distortions, and handed up to twice as many forms to r²SCAN. HSE06 relaxed the lowest of them and further starts, with the charge +2, +1 or 0. Each charge's lowest state was then solved again, in every functional, with a free spin and a search for lower electronic states. A charge counts only if it stays at the defect. Its periodic images are removed by this study's own solution of Komsa and Pasquarello's model, with a Gaussian charge and a fitted dipole between layers of calculated permittivity, lined up at the far atoms. As a check, HSE06 relaxed each state again in a cell of twice the area, without that search. A layer's band edges are calculated apart, in the same functional on a k-mesh, and lined up by the potential at its inner atoms. They are the bulk material's, and lack a thin layer's confinement, though a monolayer's are those of the lone sheet. A crystal's have r²SCAN's shift from spin–orbit coupling, which nothing else has, and a glass's lie in the tails of its bands. No energy has vibrations or temperature.", "known_errors": "Against 10 measured levels of dangling bonds at Si and SiC under SiO₂, HSE06 was 0.58 eV off on average (28% of the gap). That failed our check, as it did no better between like cases than predicting no change. On Si its +1/0 levels were on average 0.31 eV too low (28%), and its 0/−1 levels 0.13 eV too high (12%). On SiC those of a C adatom over a second-layer C, which may not be the measured centre, were 2.01 eV too high (62%). Against 46 measured levels of main-group defects in bulk crystals, placed in the middle of such stacks' channels, HSE06 gave a value for 43, and was 0.13 eV off on average (7% of the gap). That missed our marks, but beat predicting no change between like cases. Against 24 measured levels of transition metals placed likewise, HSE06 was 0.18 eV off on average (13% of the gap). That passed our check. Against 9 measured levels in insulators, which are less surely assigned, HSE06 gave a value for 7, and was 0.54 eV off on average (8% of the insulator's calculated gap), mostly too low. That missed our marks, but beat predicting no change between like cases. Against 36 measured valence offsets at insulators, HSE06 was 0.73 eV off on average (36% of their size), mostly too low. That missed our marks, but beat predicting no change between like cases. HSE06's isotropic hyperfine couplings were a median of 22% from 9 measured ones. That missed our marks, but beat predicting no change between like cases. This stack's HSE06 barrier for holes from InAs into amorphous Al₂O₃, as a mean over its interfaces, is 0.59 eV (22%) under the median of 2 laboratories' measurements. This stack's HSE06 barrier for electrons from the valence edge of InAs into amorphous Al₂O₃, as a mean over its interfaces, is 0.10 eV (3%) under the median of 2 laboratories' measurements. A 4×4 k-mesh moved r²SCAN's formation energies of seven defects by up to 0.03 eV (about 1%) in a stack on Si that is 12 Å wide, and a Si vacancy's by 0.18 eV (about 5%) in one of 11 Å. The search for forms had one round unless the method says two, and it can miss a lower one, above all in a glass. After one round, a harder search put some charge over 0.1 eV lower in r²SCAN in 18 of 70 random defects, by 0.55 eV on average (19% of those formation energies) and up to 1.3. After two, a third round did so in 8 of 50 others, by 0.47 eV on average (23% of those formation energies) and up to 1.0. A state with fewer than two unpaired electrons had our DFT code's light search for lower electronic states, and its standard one lowered none of 180 such states. In 139 defects, VASP's r²SCAN levels on the same structures differed by 0.02 eV on average (0.8% of the first layer's HSE06 gap).", "notes": ["In r²SCAN charge +2 lies 1.53 eV lower, by its relaxation alone, once the defect has moved to a site nearby, which isn't counted here.", "No vacancy was annealed. An ionic glass can close up around an ionised one, so charge +2 may reach lower forms, which would raise its levels. In two bulk cells of amorphous IGZO, anneals gained 0.5 to 0.9 eV, though much of that may have been the glass's own ageing.", "The defect may have further levels in its own layer's wider gap, since a charge whose orbital lies in the bands of InAs can't be kept on it here.", "At a level outside the gap of InAs, one of the two charges would in time give its carrier to those bands. It stays at the defect here, since this thin cell's gap is wider or its own atoms hold it."], "conventions": "Edges, levels and orbitals count from each functional's own valence edge of InAs, where that layer comes nearest to the defect. A formation energy has the Fermi level there, and exchanges atoms with O₂ molecules. Atoms keep their numbers in the clean stack. The near atoms' places count from the defect's centre, with z across the layers. Each is at its periodic image nearest that, so a bond may cross the cell's edge. An IAO charge is an atom's charge in our DFT code's intrinsic atomic orbitals. A distortion includes any shift of whole layers against each other, which so small a cell can exaggerate.", "the_site_in_the_clean_stack_in_HSE06": {"atoms": [{"atom": "O159", "bonds_angstrom": ["Al 1.757", "Al 1.760", "Al 1.991"], "bond_angles_degrees": [95.1, 125.6, 139.1], "iao_charge": -0.9}], "distances_between_its_neighbours_angstrom": [2.77, 3.29, 3.34]}, "band_edges_eV": {"HSE06": {"InAs": {"valence": 0.0, "conduction": 0.25}, "amorphous Al₂O₃": {"valence": -2.03, "conduction": 3.4}}, "HISS": {"InAs": {"valence": 0.0, "conduction": 0.55}, "amorphous Al₂O₃": {"valence": -2.55, "conduction": 3.96}}, "TASK": {"InAs": {"valence": 0.0, "conduction": 0.57}, "amorphous Al₂O₃": {"valence": -1.57, "conduction": 4.55}}, "r²SCAN": {"InAs": {"valence": 0.0, "conduction": -0.02}, "amorphous Al₂O₃": {"valence": -1.45, "conduction": 2.92}}}, "lowest held charges as the Fermi level rises through the gap of InAs": {"HSE06": ["+2"], "HISS": ["+2"], "TASK": ["+2"], "r²SCAN": ["+2"]}, "charge_transition_levels": [{"charges": "+2/+1", "eV": {"HSE06": 2.81, "HISS": 3.19, "TASK": 2.93, "r²SCAN": 2.39}, "against InAs": {"over the conduction edge": ["HSE06", "HISS", "TASK", "r²SCAN"]}, "in_HSE06": {"both_charges_can_be_the_lowest": false, "mass_weighted_distortion_angstrom_root_u": 19.0, "note": "The two charges differ in their bonds, so the distortion and any relaxation energy include that rebonding, which may have a barrier.", "from the edges of InAs, eV": {"over_valence": 2.81, "under_conduction": -2.56}, "from the edges of amorphous Al₂O₃, eV": {"over_valence": 4.84, "under_conduction": 0.6}, "eV in a cell of twice the area": 2.72}}, {"charges": "+2/0", "eV": {"HSE06": 1.58, "HISS": 1.89, "TASK": 1.69, "r²SCAN": 1.28}, "against InAs": {"over the conduction edge": ["HSE06", "HISS", "TASK", "r²SCAN"]}, "in_HSE06": {"both_charges_can_be_the_lowest": true, "mass_weighted_distortion_angstrom_root_u": 21.3, "note": "The two charges differ in their bonds, so the distortion and any relaxation energy include that rebonding, which may have a barrier.", "from the edges of InAs, eV": {"over_valence": 1.58, "under_conduction": -1.34}, "from the edges of amorphous Al₂O₃, eV": {"over_valence": 3.62, "under_conduction": 1.82}, "eV in a cell of twice the area": 1.58}}, {"charges": "+1/0", "eV": {"HSE06": 0.36, "HISS": 0.59, "TASK": 0.46, "r²SCAN": 0.18}, "against InAs": {"over the conduction edge": ["HSE06", "HISS", "r²SCAN"], "in the gap": ["TASK"]}, "in_HSE06": {"both_charges_can_be_the_lowest": false, "note": "The two charges differ in their bonds, so the distortion and any relaxation energy include that rebonding, which may have a barrier.", "from the edges of InAs, eV": {"over_valence": 0.36, "under_conduction": -0.12}, "from the edges of amorphous Al₂O₃, eV": {"over_valence": 2.4, "under_conduction": 3.04}, "eV in a cell of twice the area": 0.43}}], "U = E(q+1) + E(q−1) − 2E(q), in eV, by q": {"+1": {"HSE06": -2.44, "HISS": -2.59, "TASK": -2.48, "r²SCAN": -2.21}}, "charge_states": [{"charge": "+2", "formation_energy_eV": {"HSE06": 2.72, "HISS": 2.56, "r²SCAN": 3.64}, "in_HSE06": {"net_spin_moment_mu_B": 0, "atoms": [{"atom": "Al144", "bonds_angstrom": {"O158": 1.692, "O105": 1.712, "O101": 1.831, "O236": 1.845}, "bond_angles_degrees": [88.1, 100.0, 110.9, 111.3, 113.2, 128.1], "iao_charge": 1.34, "iao_charge_in_the_clean_stack": 1.33}, {"atom": "Al245", "bonds_angstrom": {"O141": 1.689, "O199": 1.743, "O243": 1.781, "O229": 1.969}, "bond_angles_degrees": [83.7, 86.6, 106.8, 107.2, 119.5, 145.0], "iao_charge": 1.42, "iao_charge_in_the_clean_stack": 1.35}, {"atom": "Al175", "bonds_angstrom": {"O129": 1.728, "O236": 1.829, "O250": 1.838, "O234": 1.854}, "bond_angles_degrees": [98.2, 100.8, 101.0, 113.9, 117.3, 125.7], "iao_charge": 1.35, "iao_charge_in_the_clean_stack": 1.33}, {"atom": "In1", "bonds_angstrom": {"O105": 2.197, "O138": 2.204, "As14": 2.579, "As9": 2.698}, "bond_angles_degrees": [69.0, 94.6, 100.0, 111.8, 132.9, 150.2], "iao_charge": 0.78, "iao_charge_in_the_clean_stack": 0.91}, {"atom": "O101", "bonds_angstrom": {"Al162": 1.766, "Al144": 1.831, "In2": 2.157}, "bond_angles_degrees": [91.6, 123.0, 130.5], "iao_charge": -0.9, "iao_charge_in_the_clean_stack": -0.85}, {"atom": "O121", "bonds_angstrom": {"Al178": 1.683, "Al233": 1.724}, "bond_angles_degrees": [137.9], "iao_charge": -0.93, "iao_charge_in_the_clean_stack": -0.9}, {"atom": "Al220", "bonds_angstrom": {"O222": 1.825, "O177": 1.841, "O124": 1.863, "O219": 1.885, "O114": 1.925}, "iao_charge": 1.31, "iao_charge_in_the_clean_stack": 1.29}, {"atom": "O129", "bonds_angstrom": {"Al175": 1.728, "Al232": 1.844}, "bond_angles_degrees": [170.6], "iao_charge": -0.93, "iao_charge_in_the_clean_stack": -0.89}], "distances_across_the_defect_angstrom": {"Al144–Al175": 3.36, "Al245–Al175": 4.32, "Al144–Al245": 5.17}, "new_bonds_angstrom": {"O101–Al144": 1.83, "Al156–O198": 1.94, "O186–Al255": 2.08, "O229–Al245": 1.97}, "broken_bonds_angstrom": {"In1–O101": 3.29, "O121–Al220": 2.67, "O129–Al179": 3.51, "Al160–O221": 2.59, "Al192–O212": 2.67, "O198–Al232": 3.16}, "largest_move_of_a_host_atom_angstrom": {"within 5 Å": 1.14, "beyond": 0.85}, "included_correction_for_periodic_images_eV": 0.25, "near_atoms_angstrom": {"O129": [-1.57, 0.13, -0.55], "Al175": [-1.18, -1.55, -0.51], "O236": [-0.34, -2.08, 1.03], "Al245": [0.89, 2.13, -1.43], "O234": [-0.23, -1.73, -2.09], "Al144": [0.23, -1.15, 2.52], "O141": [-0.62, 2.66, -0.9], "O181": [2.55, -0.28, -1.42], "Al232": [-2.25, 1.84, -0.49], "Al116": [-0.25, -0.34, -3.14], "O243": [0.63, 1.16, -2.9], "O105": [-0.97, -0.05, 3.05], "O199": [2.03, 2.55, -0.18], "O158": [1.8, -0.66, 2.9], "Al145": [3.58, 0.56, -0.31], "O218": [-3.26, 1.24, 1.15], "Al182": [-2.36, 0.97, 2.65], "O250": [-2.36, -2.94, -0.75], "O121": [2.94, -2.45, 0.91], "Al162": [-0.33, -3.62, 2.01], "Al233": [3.03, -1.76, 2.49], "O101": [0.15, -2.72, 3.45], "O229": [1.96, 3.27, -2.63], "O222": [4.94, -0.51, -0.08], "O138": [-3.36, -0.03, 3.75], "Al178": [3.12, -3.96, 0.19], "O124": [4.62, -0.99, 2.48], "In1": [-1.67, -0.51, 5.08], "O219": [-5.07, -1.06, 1.7], "Al220": [5.53, -1.8, 1.07], "In2": [1.54, -3.23, 5.02], "As9": [0.19, 1.0, 6.3], "O177": [-5.93, -2.41, -0.49], "O114": [5.35, -3.58, 1.78], "As14": [-2.84, -2.11, 6.73]}}, "change of HSE06's formation energy in a cell of twice the area, eV": -0.06, "higher_forms_without_the_electronic_search": {"r²SCAN": [{"eV_higher": 0.42, "net_spin_moment_mu_B": 0, "new_bonds_angstrom": {"O101–Al144": 1.83, "O186–Al255": 2.03, "O229–Al245": 1.94}, "broken_bonds_angstrom": {"In1–O101": 3.28, "O129–Al179": 3.27, "O141–Al232": 2.58, "Al160–O221": 2.72, "O187–Al196": 2.87, "Al192–O212": 2.6}}]}}, {"charge": "+1", "formation_energy_eV": {"HSE06": 5.52, "HISS": 5.74, "r²SCAN": 6.02}, "in_HSE06": {"net_spin_moment_mu_B": 1, "atoms": [{"atom": "Al144", "bonds_angstrom": {"O158": 1.671, "O105": 1.712, "O236": 1.825}, "bond_angles_degrees": [107.4, 108.9, 114.5], "iao_charge": 1.16, "iao_charge_in_the_clean_stack": 1.33}, {"atom": "Al245", "bonds_angstrom": {"O141": 1.715, "O199": 1.775, "O243": 1.8}, "bond_angles_degrees": [106.8, 110.7, 119.8], "iao_charge": 1.18, "iao_charge_in_the_clean_stack": 1.35}, {"atom": "Al175", "bonds_angstrom": {"O129": 1.757, "O250": 1.763, "O234": 1.793, "O236": 1.828}, "bond_angles_degrees": [86.6, 104.2, 107.6, 110.8, 116.2, 131.5], "iao_charge": 1.35, "iao_charge_in_the_clean_stack": 1.33}, {"atom": "O129", "bonds_angstrom": {"Al175": 1.757, "Al179": 1.919, "Al116": 2.108}, "bond_angles_degrees": [87.6, 92.8, 115.8], "iao_charge": -0.9, "iao_charge_in_the_clean_stack": -0.89}, {"atom": "Al232", "bonds_angstrom": {"O125": 1.797, "O150": 1.803, "O218": 1.916, "O198": 1.986, "O141": 2.042}, "iao_charge": 1.34, "iao_charge_in_the_clean_stack": 1.3}], "distances_across_the_defect_angstrom": {"Al144–Al175": 3.08, "Al144–Al245": 3.28, "Al245–Al175": 3.92}, "new_bonds_angstrom": {"Al116–O129": 2.11, "O186–Al255": 2.14}, "broken_bonds_angstrom": {"O129–Al232": 2.93}, "largest_move_of_a_host_atom_angstrom": {"within 5 Å": 0.52, "beyond": 0.3}, "hirshfeld_spins": {"Al144": 0.33, "Al245": 0.3}, "hyperfine_couplings_MHz": [{"atom": "Al144", "isotope": "Al-27", "isotropic": 294.0, "principal_values": [270.5, 270.6, 341.0]}, {"atom": "Al245", "isotope": "Al-27", "isotropic": 268.8, "principal_values": [248.0, 248.4, 309.8]}, {"atom": "O236", "isotope": "O-17", "isotropic": -38.2, "principal_values": [-47.4, -33.7, -33.4]}, {"atom": "O199", "isotope": "O-17", "isotropic": -27.5, "principal_values": [-36.2, -23.2, -23.1]}], "localised_orbitals": [{"eV": -1.04, "spin": "up", "filling": 1.0, "share_on_the_near_atoms": 0.43, "largest_shares": {"Al144": 0.14, "Al245": 0.13, "O141": 0.03, "As48": 0.03}}, {"eV": 1.6, "spin": "down", "filling": 0.0, "share_on_the_near_atoms": 0.46, "largest_shares": {"Al144": 0.15, "Al245": 0.14}}], "included_correction_for_periodic_images_eV": 0.09, "near_atoms_angstrom": {"Al144": [0.3, -0.56, 1.56], "Al245": [0.49, 1.64, -0.86], "O236": [-0.42, -2.08, 0.85], "Al175": [-1.24, -1.88, -0.77], "O129": [-1.93, -0.46, -1.55], "O141": [-0.98, 2.51, -0.67], "O105": [-0.83, 0.13, 2.64], "O234": [-0.03, -1.88, -2.1], "O243": [0.56, 1.1, -2.58], "Al116": [-0.4, -0.38, -3.0], "O158": [1.72, -0.79, 2.4], "O181": [2.8, -0.48, -1.3], "O199": [1.85, 2.55, -0.17], "O218": [-3.22, 1.08, 1.0], "Al182": [-2.36, 0.98, 2.53], "Al232": [-2.98, 2.1, -0.6], "Al145": [3.78, 0.56, -0.35], "O250": [-2.45, -3.16, -0.81], "Al179": [-3.16, -0.81, -2.98], "O150": [-3.14, 2.44, -2.36], "O125": [-2.86, 3.77, 0.06], "O198": [-4.78, 1.28, -0.77]}}, "change of HSE06's formation energy in a cell of twice the area, eV": -0.14}, {"charge": "0", "formation_energy_eV": {"HSE06": 5.88, "HISS": 6.33, "r²SCAN": 6.2}, "in_HSE06": {"net_spin_moment_mu_B": 0, "atoms": [{"atom": "Al144", "bonds_angstrom": {"O158": 1.709, "O105": 1.77, "O236": 1.905, "Al245": 2.734}, "bond_angles_degrees": [99.7, 101.5, 105.4, 111.3, 113.3, 123.0], "iao_charge": 0.93, "iao_charge_in_the_clean_stack": 1.33}, {"atom": "Al245", "bonds_angstrom": {"O141": 1.758, "O199": 1.845, "O243": 1.885, "Al144": 2.734}, "bond_angles_degrees": [99.6, 102.7, 103.6, 107.6, 113.6, 127.3], "iao_charge": 0.93, "iao_charge_in_the_clean_stack": 1.35}, {"atom": "Al175", "bonds_angstrom": {"O129": 1.769, "O250": 1.778, "O234": 1.796, "O236": 1.808}, "bond_angles_degrees": [85.9, 103.9, 104.6, 111.5, 113.8, 136.3], "iao_charge": 1.34, "iao_charge_in_the_clean_stack": 1.33}, {"atom": "O129", "bonds_angstrom": {"Al175": 1.769, "Al179": 1.881, "Al116": 2.047}, "bond_angles_degrees": [89.4, 93.1, 119.3], "iao_charge": -0.9, "iao_charge_in_the_clean_stack": -0.89}, {"atom": "Al232", "bonds_angstrom": {"O125": 1.798, "O150": 1.809, "O218": 1.915, "O141": 1.976, "O198": 2.018}, "iao_charge": 1.33, "iao_charge_in_the_clean_stack": 1.3}], "distances_across_the_defect_angstrom": {"Al144–Al245": 2.73, "Al144–Al175": 2.97, "Al245–Al175": 3.62}, "new_bonds_angstrom": {"Al116–O129": 2.05, "Al144–Al245": 2.73}, "broken_bonds_angstrom": {"O129–Al232": 2.96}, "largest_move_of_a_host_atom_angstrom": {"within 5 Å": 0.55, "beyond": 0.2}, "localised_orbitals": [{"eV": -0.45, "spin": "both", "filling": 1.0, "share_on_the_near_atoms": 0.73, "largest_shares": {"Al245": 0.24, "Al144": 0.24, "O141": 0.04}}], "included_correction_for_periodic_images_eV": 0.0, "near_atoms_angstrom": {"Al144": [0.3, -0.43, 1.37], "Al245": [0.37, 1.39, -0.67], "O236": [-0.41, -2.12, 0.84], "Al175": [-1.22, -1.86, -0.75], "O129": [-1.95, -0.49, -1.6], "O105": [-0.84, 0.06, 2.62], "O141": [-1.01, 2.48, -0.69], "O243": [0.52, 1.04, -2.52], "O234": [-0.04, -1.91, -2.11], "O158": [1.66, -0.79, 2.34], "Al116": [-0.44, -0.41, -2.99], "O199": [1.76, 2.51, -0.21], "O181": [2.84, -0.5, -1.3], "O218": [-3.21, 1.06, 0.98], "Al182": [-2.35, 0.94, 2.5], "Al232": [-2.95, 2.11, -0.6], "Al145": [3.76, 0.59, -0.36], "O250": [-2.45, -3.14, -0.82], "Al179": [-3.18, -0.82, -2.99], "O150": [-3.14, 2.43, -2.37], "O125": [-2.86, 3.78, 0.06], "O198": [-4.79, 1.3, -0.78]}}, "change of HSE06's formation energy in a cell of twice the area, eV": -0.08}], "to_add_to_HSE06's_formation_energies_eV": {"with O from amorphous Al₂O₃ that is in equilibrium with the element Al": -5.0}, "agreement_of_the_functionals": {"formation_energies_of_one_sign": "3 of 3"}, "run_times": ["r²SCAN relaxation in our DFT code, 8 runs (255 to 256 atoms): 126 to 1,056 s each on 16 vCPUs (AMD EPYC, AMD EPYC 9755, Intel Xeon, Intel Xeon 6975P-C).", "search of the defect's forms with the learned potential PET-MAD, 2 runs (255 atoms): 343 to 409 s each on 16 vCPUs (AMD EPYC, Intel Xeon).", "r²SCAN single point with a search for lower states in our DFT code (256 atoms): 169 s on 32 vCPUs (Intel Xeon).", "r²SCAN rough single points on the proposed forms in our DFT code, 4 runs (255 atoms): 115 to 329 s each on 16 vCPUs (AMD EPYC, AMD EPYC 9755, Intel Xeon 6975P-C).", "r²SCAN relaxation in our DFT code, 8 runs (255 to 256 atoms): 14 to 31 s each on one H100.", "relaxations with a learned potential, and not DFT, 6 runs (255 atoms): 8 to 19 s each on one shared H100.", "r²SCAN single point with a search for lower states in our DFT code, 3 runs (255 atoms): 14 to 18 s each on one H100.", "HSE06 relaxation in our DFT code, 8 runs (255 to 511 atoms): 20 to 155 s each on one H100.", "HSE06 single point with a search for lower states in our DFT code (256 atoms): 52 s on one H200.", "HSE06 single point with a search for lower states in our DFT code, 3 runs (255 atoms): 48 to 54 s each on one H100.", "HISS single point with a search for lower states in our DFT code, 3 runs (255 atoms): 63 to 78 s each on one H100.", "HISS single point with a search for lower states in our DFT code (256 atoms): 79 s on one H200.", "TASK single point with a search for lower states in our DFT code, 3 runs (255 atoms): 15 to 18 s each on one H100.", "TASK single point with a search for lower states in our DFT code (256 atoms): 122 s on 32 vCPUs (AMD EPYC).", "HSE06 relaxation in our DFT code (512 atoms): 60 s on one H200."]}